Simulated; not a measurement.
{"formula": "TlMnCl4", "space_group": "Cccm", "property": "relaxed structure and formation energy", "method": {"name": "r²SCAN+U+rVV10 (U = 1.7 eV on Mn)", "program": "our DFT code", "known_error": "On oxides and halides with a U in our tests, it missed measured formation enthalpies by 0.03 eV per atom and volumes by 2% on average. Its competing phases and elements may have used any of our builds. Put on one zero, their energies agreed within 0.13 meV per atom in nine of ten, but about one magnetic run in fifty ended in another state."}, "notes": ["A learned potential took the relaxation's first steps, and DFT finished it. No distortion of lower symmetry was looked for, except any that an order of spins or orbitals brings, so the crystal may be unstable against one.", "The values with spin–orbit coupling rest on a further run, with no atom moved and the spins started along c. All the others leave it out. In our tests on six compounds, our DFT code and VASP differed by 0.01 eV per atom on average in the coupling's effect on the formation energy.", "The hull is built from a list of measured and predicted phases of these elements, in the same method. Most of those were relaxed by a learned potential and then loosely by DFT, which in a few left the potential's cell as it was.", "The energies of the metals with a U, and of O₂, F₂ and Cl₂, each have a shift that is fitted to measured formation enthalpies.", "A label such as Cl1 counts that element's sites, in the structure's order.", "The formation energy is relative to hcp Tl, Mn's fitted energy and Cl₂'s fitted energy.", "Our list of phases has no other structure of this formula, so none was compared.", "Its gap is called direct or indirect in the zone of the magnetic cell, which is twice as large as the crystal's primitive cell and folds its bands.", "In our tests on five chlorides and bromides, the gap in r²SCAN with a U was up to 1.5 eV too narrow.", "r²SCAN+U+rVV10 can choose the wrong magnetic order, or give one to a crystal that really has none."], "caution": "Some of these results are doubtful; see the notes after them.", "structure": {"cell": {"a": 9.933, "b": 12.091, "c": 7.249}, "sites": [["Tl", "4e", 0.25, 0.25, 0], ["Mn", "4a", 0, 0, 0.25], ["Cl", "8h", 0, 0.1874, 0.25], ["Cl", "8l", 0.172, 0.9958, 0]], "relaxed_in": "r²SCAN+U+rVV10 (U = 1.7 eV on Mn)", "before_relaxation": {"source": "a calculated one from the Alexandria database", "space_group": "Cccm", "cell": {"a": 10.046, "b": 12.343, "c": 7.359}, "sites": [["Tl", "4e", 0.25, 0.25, 0], ["Mn", "4a", 0, 0, 0.25], ["Cl", "8h", 0, 0.1826, 0.25], ["Cl", "8l", 0.169, 0.9977, 0]]}}, "values": {"formation_energy_eV_per_atom": -1.154, "energy_above_hull_meV_per_atom": 156, "band_gap_eV": 0.64, "gap_is_direct": true, "least_direct_gap_eV": 0.64, "density_g_per_cm3": 3.06, "volume_Å3_per_atom": 36.28, "magnetic_order": "antiferromagnetic", "kind_of_order_is_decided_in_this_method": false, "net_moment_μB_per_formula_unit": 0.0, "formation_energy_with_spin_orbit_eV_per_atom": -1.123, "band_gap_with_spin_orbit_eV": 0.62, "dimensions_of_bonding": 3, "is_polar": false, "nearest_neighbours_Å": {"Mn–Cl": 2.27, "Tl–Cl": 3.17}, "neighbours": {"Tl": "6 Cl at 3.17 Å", "Mn": "6 Cl (2 at 2.27 and 4 at 2.49 Å) [MnCl₆ octahedron, angles 87 to 93°]", "Cl1": "1 Mn at 2.27 Å and 2 Tl at 3.17 Å", "Cl2": "2 Mn at 2.49 Å (93° apart) and 1 Tl at 3.17 Å"}, "shortest_distances_of_other_pairs_Å": {"Mn–Mn": 3.62}, "lowest_mixture_of_other_formulas": [{"formula": "TlMnCl3", "space_group": "Pnma", "share_of_atoms": 0.417, "formation_energy_eV_per_atom": -1.48, "structure_is_from": "the Materials Project"}, {"formula": "TlCl3", "space_group": "C2/m", "share_of_atoms": 0.333, "formation_energy_eV_per_atom": -0.855, "structure_is_from": "the Materials Project"}, {"formula": "MnCl2", "space_group": "R-3m", "share_of_atoms": 0.25, "formation_energy_eV_per_atom": -1.635, "structure_is_from": "the Materials Project"}], "energy_above_that_mixture_meV_per_atom": 156}, "notes_on_the_results": {"notes": ["Through its 6 Cl, Tl shares edges with 4 Mn, and corners with 4 Tl (Tl–Cl–Tl 152°). Through its 6 Cl, Mn shares edges with 4 Tl and 2 Mn.", "The magnetic order is undecided, since the lowest states are too close to rank with confidence.", "The gap depends on the order: in r²SCAN+U+rVV10 and on the same k-points, another state, with a net moment of 4.0 μB per formula unit, has a gap that is 0.20 eV narrower.", "Occupations of the d shells' natural orbitals, out of 1 for each spin, with U = 1.7 eV on Mn: Mn, majority 1.00 × 3, 0.99, 0.61 and minority 0.24, 0.15, 0.07 × 2, 0.03.", "The electrons with a U may settle in several states, and this is the lowest that a search found in this cell."]}, "run_times": {"relaxation_and_ground_state": ["The learned potential PET-OMat, first guess at the structure, which DFT may not use (12 atoms): 8 s on 4 vCPUs (Intel Xeon).", "Our DFT code, r²SCAN+U+rVV10 single point, 6 runs (spin-polarised): from 11 s to 20 s (both of those: 12 atoms, 24 k-points) on 4 vCPUs, summing to 84 s.", "Our DFT code, r²SCAN+U+rVV10 single point, 8 runs (spin-polarised): from 8 s (24 atoms, 16 k-points, light settings) to 19 s (12 atoms, 128 k-points) on 16 vCPUs (Intel Xeon), summing to 1.8 min.", "Our DFT code, r²SCAN+U+rVV10 search for the lowest filling of the orbitals, 2 runs (spin-polarised, light settings): 33 s (12 atoms, 8 k-points) and 40 s (24 atoms, 4 k-points) on 4 vCPUs.", "Our DFT code, r²SCAN+U+rVV10 relaxation, 4 runs (spin-polarised): from 11 s (12 atoms, 105 k-points, 2 steps) to 31 s (12 atoms, 48 k-points, 7 steps) on 16 vCPUs (Intel Xeon), summing to 81 s.", "Our DFT code, r²SCAN+U+rVV10 single point with band energies, 4 runs (24 atoms, spin-polarised): from 16 s (48 k-points, bands at 8 k-points) to 52 s (48 k-points, bands at 54 k-points) on 16 vCPUs (Intel Xeon), summing to 1.8 min.", "Our DFT code, r²SCAN+U+rVV10+SOC single point with band energies (24 atoms, 18 k-points, bands at 10 k-points): 45 s on 16 vCPUs (Intel Xeon).", "Together these used 1.7 vCPU-hours."]}}